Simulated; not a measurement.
{"formula": "Tl5SeBr2F", "space_group": "Cmc2_1", "property": "Bader charges", "method": {"name": "r²SCAN+rVV10, with Bader's analysis of the density", "program": "our DFT code", "known_error": "In our tests on over 100 crystals, our DFT code's and VASP's mean charges of an element differed by 0.01 e in the median, and by about 0.3 e at most, in perchlorates, where our DFT code's match a calculation with all the electrons."}, "notes": ["Sites are numbered by element in the order of the structure's list, and are given only where an element's atoms differ by 0.05 e or more.", "A Bader charge is not an oxidation state: in a salt it's usually smaller, and in an alloy it also counts how the atoms share the space.", "Our own script averages the atoms' charges, and gives any maximum of the density on a bond between two like atoms of a non-metal or metalloid to those atoms.", "The values leave out spin–orbit coupling.", "The remaining notes are on the crystal's structure and ground state.", "Without spin–orbit coupling, the gap in r²SCAN+rVV10 of a halide of Tl or Pb is typically about 10% too narrow.", "With spin–orbit coupling a gap in r²SCAN+rVV10 is usually too narrow, so it needn't be nearer the real one than the gap without."], "caution": "The crystal's structure or ground state is in some doubt; see the notes after the results.", "values": {"mean_charges_e": {"Tl": 0.61, "Se": -0.91, "Br": -0.66, "F": -0.8}, "charges_of_unlike_sites_e": {"Tl1": 0.66, "Tl2": 0.56, "Tl3": 0.59, "Tl4": 0.53, "Tl5": 0.68}, "mean_basin_volumes_Å3": {"Tl": 30.2, "Se": 34.1, "Br": 33.5, "F": 15.1}}, "structure": {"cell": {"a": 4.652, "b": 18.287, "c": 12.559}, "sites": [["Tl", "4a", 0, 0.0082, 0], ["Tl", "4a", 0, 0.122, 0.2838], ["Tl", "4a", 0, 0.2025, 0.6255], ["Tl", "4a", 0, 0.2113, 0.9504], ["Tl", "4a", 0, 0.4511, 0.2638], ["Se", "4a", 0, 0.2834, 0.2897], ["Br", "4a", 0, 0.3892, 0.9754], ["Br", "4a", 0, 0.3937, 0.605], ["F", "4a", 0, 0.0581, 0.669]], "relaxed_in": "r²SCAN+rVV10", "starting_structure": "a calculated one from the Alexandria database"}, "ground_state": {"method": "r²SCAN+rVV10", "program": "our DFT code", "energy_above_hull_meV_per_atom": 33, "magnetic_order": "none"}, "notes_on_the_results": {"notes": ["The remaining notes are on the crystal's structure and ground state.", "The crystal's relaxation moved far from the starting structure."]}, "run_times": {"this_property": ["Our DFT code, r²SCAN+rVV10 single point with Bader charges (18 atoms, 80 k-points): 27 s on 16 vCPUs (Intel Xeon)."]}}